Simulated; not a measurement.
{"formula": "SrAu2Al2", "space_group": "I4/mmm", "property": "orbital make-up of the electronic states", "method": {"name": "r²SCAN, with Löwdin's projections of the states", "program": "our DFT code", "known_error": "In our tests on 61 crystals, our DFT code and VASP agreed within 0.05 eV on a centre and 1 point on a share nine times in ten, but another choice of orbitals often changes a share by 10 to 60% of itself, and typically moves a centre by 0.1 eV, or by 0.3 for an early metal's d and 0.7 for a metal's p."}, "notes": ["Our DFT code projects the states on free atoms' orbitals, made orthogonal by Löwdin's method, and our own script averages over energy, so counts and shares are approximate.", "A shell's centre is the mean energy of the middle 80% of its filled states, over all its element's atoms, and its marks are the means around their 10% and 90% points. Its count includes its share of the bonds, so a formally empty shell has one too.", "Energies are from the Fermi level, and states are counted down to −12 eV, or −17 for Al 3p. A shell may have gaps between its marks, so its centre is a mean and needn't be a level. Weight in a distant band can pull a mark far out, and the centre too.", "Densities of states are of both spins, and are converged to about 5%, except beside narrow peaks and in dips. Those at the Fermi level are averaged over about 0.1 eV, so beside a steep edge they take in its tail.", "The rest of the states lies in shells that aren't named, such as most elements' outer s, or in no orbital, as between the atoms. Most metals' empty p shells aren't projected on, so their neighbours' counts and shares take in part of that weight.", "The empty d shell of Sr is projected on for the shares, and not for the counts.", "The d shell of Sr is wide enough to take in part of the neighbours' states, so its weight at the Fermi level can be too high.", "These states are calculated without spin–orbit coupling, which would split Au 5d."], "structure": {"cell": {"a": 4.353, "c": 11.326}, "sites": [["Sr", "2a", 0, 0, 0], ["Au", "4e", 0, 0, 0.3729], ["Al", "4d", 0, 0.5, 0.25]], "relaxed_in": "r²SCAN", "starting_structure": "a calculated one from the Open Quantum Materials Database"}, "values": {"filled_shells": {"Au 5d": {"electrons_per_atom": 9.6, "centre_eV": -5.37, "lower_mark_eV": -6.3, "upper_mark_eV": -4.2}, "Al 3p": {"electrons_per_atom": 2.4, "centre_eV": -3.32, "lower_mark_eV": -7.3, "upper_mark_eV": -0.3}}, "states_at_the_fermi_level_per_eV_per_atom": 0.49, "mean_states_per_eV_per_atom_in_ranges_from_the_fermi_level": {"−1.5 to 0 eV": 0.43, "−0.3 to 0 eV": 0.49, "0 to 0.3 eV": 0.45, "0 to 1.5 eV": 0.35}, "shares_at_the_fermi_level_percent": {"Al 3p": 48, "Sr 4d": 23, "Au 5d": 10, "the rest": 19}, "states_at_the_fermi_level_per_eV_per_atom_of_its_element": {"Sr 4d": 0.56, "Au 5d": 0.12, "Al 3p": 0.58}}, "ground_state": {"method": "r²SCAN", "program": "our DFT code", "energy_above_hull_meV_per_atom": 0, "magnetic_order": "none"}, "notes_on_the_results": {"notes": ["Within 1.5 eV of the Fermi level the density of states, per eV and atom and averaged over about 0.1 eV, is highest (0.50) at −0.05 eV. Within 1.5 eV of the Fermi level it is lowest (0.27) at +1.30 eV."]}, "run_times": {"this_property": ["Our DFT code, r²SCAN single point with density of states, 2 runs (5 atoms, 9×9×9 k-mesh, 16×16×16 k-mesh for the density of states): 49 s each on 4 vCPUs (Intel Xeon).", "Of these, the runs added for the analysis of the shells (methods run: r²SCAN) used 3.3 vCPU-minutes.", "Of these, the runs added for the analysis of the Fermi level (methods run: r²SCAN) used 3.3 vCPU-minutes.", "A calculation may also rest on runs that weren't added for it."]}}